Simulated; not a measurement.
{"formula": "ZrTiAuN", "space_group": "Cmcm", "property": "optical response and colour of a metal", "method": {"name": "r²SCAN", "program": "dft", "known_error": "In our tests on 21 metals, its reflectance near 633 nm missed the measured one by 4 percentage points in the median, but by 19 to 28 in copper, TiN and AuAl₂, and in an earlier test by 38 in VN."}, "notes": ["The spectrum is that of independent particles, without local fields or spin–orbit coupling. The free electrons' damping isn't calculated, but taken as 0.1 eV. The transitions between bands are smeared by 0.1 eV, and their lifetimes, which would smooth peaks and dips, are left out.", "A reflectance is a flat surface's at normal incidence, and the colour is that of its mirror reflection in daylight. They and ε are means over polarisations. The film is free-standing and has that mean ε, and the sunlight is AM1.5G. The sphere is far smaller than the wavelength, and a value for a range is a mean over photon energy.", "r²SCAN puts the filled d bands of Au too high, so any transitions from them begin too low, in a true metal by some tenths of an eV.", "The lowest plasmon is taken as the first energy at which ε₁ rises through zero with an ε₂ under 2, or under 5 if that zero is sharp. The strongest peak of energy loss can lie far higher. Over 8 eV ε₁ often grazes zero, so the plasmon can be many eV wide, and another zero could have counted. Its energy hasn't been tested against measurement."], "values": {"unscreened_plasma_energy_of_free_electrons_eV": 3.08, "least_unscreened_plasma_energy_over_polarisations_eV": 2.44, "polarisation_of_plasmon_and_onset": "along a", "lowest_plasmon_eV": 13.95, "interband_onset_eV": null, "reflectance_percent": {"450 nm": 51, "550 nm": 49, "633 nm": 54, "650 nm": 55}, "permittivity_at_633_nm": {"ε1": -1.4, "ε2": 19}, "interband_ε2": {"0.5 eV": 59, "0.75 eV": 41, "1 eV": 31, "1.25 eV": 32, "1.5 eV": 28, "2 eV": 18, "3 eV": 12, "5 eV": 7.4}, "plasmonic_quality_−ε1/ε2_at_633_nm": 0.07, "colour_CIELAB": {"L*": 76, "a*": 3, "b*": -1, "C*": 3}, "sunlight_absorbed_by_an_opaque_piece_percent": 43, "daylight_through_a_10_nm_film_percent": 26, "width_of_hyperbolic_range_eV": 0.0, "absorption_of_a_small_sphere_in_water_um2_per_um3": {"400 to 700 nm": 16, "700 to 1350 nm": 4.8}, "mean_interband_ε2_from_800_to_2500_nm": 37}, "structure": {"cell": {"a": 3.153, "b": 17.198, "c": 4.313}, "sites": [["Zr", "4c", 0, 0.1119, 0.25], ["Ti", "4c", 0, 0.2832, 0.25], ["Au", "4c", 0, 0.4505, 0.25], ["N", "4c", 0, 0.7041, 0.25]], "relaxed_in": "r²SCAN", "starting_structure": "a calculated one from the Open Quantum Materials Database"}, "ground_state": {"method": "r²SCAN", "program": "dft", "energy_above_hull_meV_per_atom": 0, "magnetic_order": "none"}, "notes_on_the_results": {"notes": ["The free electrons' plasma energy is 3.08 eV (3.7 along a, 2.4 along b and 2.9 along c). The plasmon is given for light polarised along a, where the crystal conducts best. That polarisation's ε₁ first rises through zero at 1.99 eV, but with an ε₂ of 20 that is too damped to count as a plasmon. The lowest zero that is sharp, or has little loss, is the plasmon at 13.95 eV.", "Up to 8 eV, the mean ε₂ of the transitions between bands has a local peak of 8.6 at 6.0 eV. For light polarised along a, the ε₂ of the transitions between bands is already over 1 at 0.3 eV, the lowest energy that is looked at, so no onset is given. A clear window, in which it stays under 1 just above the plasmon, is looked for only where the plasmon lies under 5 eV.", "At 633 nm, depending on the polarisation, it reflects 54% along a, 57% along b and 51% along c, a contrast of 6 points.", "The absorption of a small sphere of it in water has no strong, clear peak between 0.5 and 5 eV, but rises to 57 μm² per μm³ by 5 eV. The sphere's plasmon needs ε₁ near −3.5 and a small ε₂.", "From 3.08 eV to 4.46 eV, ε₁ is negative for one polarisation and positive for another, and that is the widest of several such stretches. But to count as hyperbolic it has to be larger in size than ε₂ in both, and no such range is 0.05 eV wide. Within that stretch it comes nearest at 3.94 eV, where ε is −2.6 + 9.6i along a, 1.1 + 9.4i along b and 3.0 + 11i along c."]}, "run_times": {"this_property": ["r²SCAN single point with independent-particle optics (8 atoms, 560 k-points, 280-point k-mesh for the optics, 107 bands, k·p interpolation between the k-points): 68 s on 4 vCPUs (AMD EPYC)."]}}